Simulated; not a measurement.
{"material": "HfO2 with Nd on 6.25% of the cation sites and compensating vacancies on 1.56% of the O sites, as a (001) film at 0% biaxial strain", "series": ["HfO2 with 2 X on cation sites and 1 anion vacancy, in a cell of 32 formula units, as a (001) film at 0% strain: the element X changes", "Fluorite oxides with 2 Nd on cation sites and 1 anion vacancy, in a cell of 32 formula units, as a (001) film at 0% strain: the host changes", "HfO2 with 2 Nd on cation sites and 1 anion vacancy, in a cell of 32 formula units, as a (001) film: the strain changes"], "method": "Plane-wave PAW DFT in our DFT code, with static nuclei, in a neutral periodic cell of 32 formula units, Hf30Nd2O63. Structures were searched with the learned potential PET-MAD, which also proposed the steps, and relaxed on r²SCAN+rVV10's forces at the k-point (¼, ¼, ¼). Values in r²SCAN, PBEsol and LDA are each relaxed again in that functional, on its own lattice, and HSE06's are single points on the r²SCAN+rVV10 structures. Energies, gaps and charges are taken on four k-points that include Γ, after a search for lower electronic states, which also tries spin in the main method, and in the others if the gap is narrow. A gap is between the last filled and the first empty level there, a defect's included. The smooth cutoff is centred at 570 eV, or 510 eV in HSE06. The film is a bulk cell with no surfaces, whose plane is held at this strain from the same composition's stress-free polar phase (positive is tensile). It can stretch and shear out of that plane. The polar phase's long axis is a, its polar and spacer layers alternate along b, and its polar axis is c. Space groups are those of the pure oxides. Each phase was tested for a plateau by relaxing its atoms further, towards 0.001 eV/Å, and then its cell if they moved, and any fall of over 0.5 meV per formula unit was kept. The cations are in one fixed quasi-random arrangement. The 4f shell of Nd is held in the core. Coordinations are Hoppe's effective ones, with their weighted bond lengths. PET-MAD tried each compensating vacancy or guest anion on each site in turn, separately in each stress-free phase. The search for the tetragonal phase leans against forms in which Hf and Zr lose their eighth bond, and of two searches for a sevenfold phase, one that keeps it whole is preferred to one that half collapses. Each rival phase is clamped to the same plane, in the lowest of the orientations that fit it best. The polar phase has the film's named orientation, and is listed again in its own lowest one, which is the fair match for its rivals. Lattices are in the first one's axes. The orientations that are tried follow the pure phase's shape and symmetry, so with dopants or vacancies an untried one can lie lower. The other methods keep the main one's orientations, which needn't be their lowest, as the functionals differ in how far they favour a denser one. A phase that wasn't found may last in an orientation that fits less well. Two cells' levels are lined up by the mean electrostatic potential at their O atoms. There is no vibrational, surface or interface energy.", "known_errors": ["The checks against measurements give mean differences, for r²SCAN+rVV10 unless another method is named. Our marks were set beforehand. A value's is in brackets, and changes between compositions or stresses have to be within 50% of their size, with 80% going the right way.", "The polar phase's lattice constants, against measured ones of HfO2 with Ce, Y or Zr and of ZrO2: 0.6% off on 16 values (mark 1%). This met our marks.", "The HSE06 gap, against a film of Hf0.5Zr0.5O2: 6% too high on 1 value (mark 10%). This met our marks.", "The tetragonal phase's energy over the monoclinic's at 0 K, against the heats of that change in hot HfO2 and ZrO2: 28% too high on 2 values (mark 30%); the change is 98% off. This missed our marks.", "Whether the dopants with which one lab found a high remanent polarisation (Y, La, Sr, Ba, Nd, Sm and Er) favour polar over monoclinic HfO2, at 6.25%, more than those with a low one (Al, Ga, In, Mg, Co and Ni): 42 of 42 pairs go the right way. This met our marks. The order within either group wasn't tested.", "Which way HfO2's phases move with more Y, Sr, Ba, Mg or Ce, against experiment: 5 of 6 go the right way. This met our marks. The wrong one is Mg's.", "Other dopants weren't checked, nor the effects of vacancies or strain.", "VASP's r²SCAN+rVV10 differs by 6% on 23 energies (of 36 meV per formula unit on average).", "In undoped crystals, on 33 energies (of 47 meV per formula unit on average), the differences from the RPA are 6% for r²SCAN+rVV10, 33% for r²SCAN, 13% for PBEsol, 35% for LDA and 50% for HSE06.", "A doped cell's stress-free phases are searched twice, the second time harder. So a lower form may remain.", "Another quasi-random arrangement of the dopants changed 84 energies between phases by 24% on average, and 28 meV per formula unit at most."], "doubts": ["Some of these results are doubtful; see the notes after them."], "energy_over_the_polar_phase_meV_per_formula_unit": {"monoclinic (P2₁/c)": {"r²SCAN+rVV10": -16.2, "r²SCAN": -29.7, "PBEsol": -31.9, "LDA": -21.6, "HSE06": -34.8, "methods_agree_on_the_sign": "yes"}, "antipolar orthorhombic (Pbca)": {"r²SCAN+rVV10": -13.5, "r²SCAN": -11.3, "PBEsol": -10.9, "LDA": -10.5, "HSE06": -11.1, "methods_agree_on_the_sign": "yes"}, "tetragonal (P4₂/nmc)": {"r²SCAN+rVV10": 66.0, "r²SCAN": 67.8, "PBEsol": 58.3, "LDA": 53.1, "HSE06": 60.4, "methods_agree_on_the_sign": "yes"}, "best-oriented polar": {"r²SCAN+rVV10": 0.0, "r²SCAN": 0.0, "PBEsol": 0.0, "LDA": 0.0, "HSE06": 0.0, "methods_agree_on_the_sign": "too close to tell"}}, "lowest_of_these": {"r²SCAN+rVV10": "monoclinic", "r²SCAN": "monoclinic", "PBEsol": "monoclinic", "LDA": "monoclinic", "HSE06": "monoclinic"}, "changes": {"from": "HfO2 with Nd on 6.25% of the cation sites and compensating vacancies on 1.56% of the O sites, stress-free", "the monoclinic (P2₁/c) phase's energy over that of the polar phase in the film's named orientation, in meV per formula unit": {"r²SCAN+rVV10": 4.8, "r²SCAN": 7.5, "PBEsol": 5.9, "LDA": 4.6, "HSE06": 10.8, "methods_agree_on_the_sign": "yes"}, "the antipolar orthorhombic (Pbca) phase's energy over that of the polar phase in the film's named orientation, in meV per formula unit": {"r²SCAN+rVV10": -0.8, "r²SCAN": -0.7, "PBEsol": -0.8, "LDA": -0.9, "HSE06": -1.9, "methods_agree_on_the_sign": "too close to tell"}, "the tetragonal (P4₂/nmc) phase's energy over that of the polar phase in the film's named orientation, in meV per formula unit": {"r²SCAN+rVV10": 34.4, "r²SCAN": 34.4, "PBEsol": 31.0, "LDA": 32.7, "HSE06": 33.1, "methods_agree_on_the_sign": "yes", "note": "In the other case the tetragonal cell has lost many of its eighth bonds."}, "the polar phase's gap, in eV": {"r²SCAN+rVV10": 0.0, "r²SCAN": 0.0, "PBEsol": -0.01, "LDA": -0.01, "HSE06": 0.0, "methods_agree_on_the_sign": "too close to tell"}, "the polar phase's last filled and first empty levels, in eV": {"HSE06": [0.0, 0.0]}}, "phases": {"polar orthorhombic (Pca2₁)": {"search": "PET-MAD relaxed 17 starts, of which 17 kept this phase, and r²SCAN+rVV10 refined 1.", "r²SCAN+rVV10": {"a_b_c_A": [5.258, 5.041, 5.083], "angles_deg": [89.7, 90.0, 90.0], "volume_per_cation_site_A3": 33.68, "by_element": {"Nd": {"coordination": 6.5, "bond_A": 2.344, "bader_charge_e": 2.2}, "Hf": {"coordination": 6.6, "bond_A": 2.129, "bader_charge_e": 2.73}, "O": {"coordination": 3.3, "bond_A": 2.134, "bader_charge_e": -1.37}}, "mean_anion_shifts_from_fluorite_A": {"tetragonal_along_a": 0.347, "polar_along_c": 0.276, "antipolar_along_c": 0.277}, "mean_stress_in_the_plane_GPa": 0.0, "rms_shift_from_the_pure_phase_A": 0.12}, "r²SCAN": {"a_b_c_A": [5.275, 5.054, 5.099], "angles_deg": [89.7, 90.0, 90.0]}, "PBEsol": {"a_b_c_A": [5.254, 5.041, 5.081], "angles_deg": [89.7, 90.0, 90.0]}, "LDA": {"a_b_c_A": [5.206, 5.0, 5.036], "angles_deg": [89.7, 90.0, 90.0]}, "gap_eV": {"r²SCAN+rVV10": 3.86, "r²SCAN": 3.92, "PBEsol": 3.41, "LDA": 3.37, "HSE06": 4.94}, "lowest_sites_found": [{"what": "anion vacancy", "bonded_sites": ["Hf", "Hf", "Nd"], "nearest_dopant_A": 2.0}]}, "monoclinic (P2₁/c)": {"search": "PET-MAD relaxed 18 starts, of which 18 kept this phase, and r²SCAN+rVV10 refined 2.", "r²SCAN+rVV10": {"a_b_c_A": [5.258, 5.041, 5.262], "angles_deg": [98.3, 90.1, 90.0], "volume_per_cation_site_A3": 34.5, "by_element": {"Nd": {"coordination": 6.2, "bond_A": 2.316, "bader_charge_e": 2.19}, "Hf": {"coordination": 6.6, "bond_A": 2.125, "bader_charge_e": 2.72}, "O": {"coordination": 3.4, "bond_A": 2.131, "bader_charge_e": -1.36}}, "mean_stress_in_the_plane_GPa": -0.9}, "r²SCAN": {"a_b_c_A": [5.275, 5.054, 5.297], "angles_deg": [98.5, 90.1, 90.0]}, "PBEsol": {"a_b_c_A": [5.254, 5.041, 5.28], "angles_deg": [98.7, 90.0, 90.0]}, "LDA": {"a_b_c_A": [5.206, 5.0, 5.224], "angles_deg": [98.6, 90.0, 90.0]}, "gap_eV": {"r²SCAN+rVV10": 4.04, "r²SCAN": 4.09, "PBEsol": 3.57, "LDA": 3.52, "HSE06": 5.11}, "last_filled_and_first_empty_levels'_shifts_from_the_polar_phase_eV": {"HSE06": [-0.06, 0.11]}, "lowest_sites_found": [{"what": "anion vacancy", "bonded_sites": ["Hf", "Hf", "Nd"], "nearest_dopant_A": 2.1}]}, "antipolar orthorhombic (Pbca)": {"search": "PET-MAD relaxed 26 starts, of which 26 kept this phase, and r²SCAN+rVV10 refined 3.", "r²SCAN+rVV10": {"a_b_c_A": [5.258, 5.041, 5.078], "angles_deg": [90.4, 90.6, 90.0], "volume_per_cation_site_A3": 33.65, "by_element": {"Nd": {"coordination": 7.0, "bond_A": 2.367, "bader_charge_e": 2.21}, "Hf": {"coordination": 6.6, "bond_A": 2.13, "bader_charge_e": 2.73}, "O": {"coordination": 3.4, "bond_A": 2.135, "bader_charge_e": -1.37}}, "mean_stress_in_the_plane_GPa": 0.9}, "r²SCAN": {"a_b_c_A": [5.275, 5.054, 5.094], "angles_deg": [90.4, 90.6, 90.0]}, "PBEsol": {"a_b_c_A": [5.254, 5.041, 5.076], "angles_deg": [90.4, 90.6, 90.0]}, "LDA": {"a_b_c_A": [5.206, 5.0, 5.032], "angles_deg": [90.5, 90.6, 90.0]}, "gap_eV": {"r²SCAN+rVV10": 4.59, "r²SCAN": 4.65, "PBEsol": 4.09, "LDA": 4.05, "HSE06": 5.72}, "last_filled_and_first_empty_levels'_shifts_from_the_polar_phase_eV": {"HSE06": [-0.09, 0.7]}, "lowest_sites_found": [{"what": "anion vacancy", "bonded_sites": ["Hf", "Hf", "Hf", "Hf"], "nearest_dopant_A": 4.1}]}, "tetragonal (P4₂/nmc)": {"search": "PET-MAD relaxed 19 starts, of which 18 kept this phase, and r²SCAN+rVV10 refined 4.", "r²SCAN+rVV10": {"a_b_c_A": [5.258, 5.041, 5.104], "angles_deg": [90.9, 89.2, 90.0], "volume_per_cation_site_A3": 33.81, "by_element": {"Nd": {"coordination": 7.7, "bond_A": 2.411, "bader_charge_e": 2.22}, "Hf": {"coordination": 6.6, "bond_A": 2.136, "bader_charge_e": 2.73}, "O": {"coordination": 3.4, "bond_A": 2.146, "bader_charge_e": -1.37}}, "mean_stress_in_the_plane_GPa": 2.0, "rms_shift_from_the_pure_phase_A": 0.39, "share_of_Hf_and_Zr_with_eight_bonds_of_those_that_vacancies_allow": 0.3}, "r²SCAN": {"a_b_c_A": [5.275, 5.054, 5.119], "angles_deg": [91.0, 89.3, 90.0]}, "PBEsol": {"a_b_c_A": [5.254, 5.041, 5.099], "angles_deg": [91.0, 89.3, 90.0]}, "LDA": {"a_b_c_A": [5.206, 5.0, 5.053], "angles_deg": [90.9, 89.3, 90.0]}, "gap_eV": {"r²SCAN+rVV10": 4.47, "r²SCAN": 4.5, "PBEsol": 3.97, "LDA": 3.96, "HSE06": 5.62}, "last_filled_and_first_empty_levels'_shifts_from_the_polar_phase_eV": {"HSE06": [0.05, 0.74]}, "lowest_sites_found": [{"what": "anion vacancy", "bonded_sites": ["Hf", "Hf", "Hf", "Hf"], "nearest_dopant_A": 4.2}]}, "non-polar orthorhombic (Pbcn)": {"search": "PET-MAD relaxed 17 starts, of which 17 kept this phase, and r²SCAN+rVV10 refined 1.", "not_found": "In r²SCAN+rVV10 it relaxed to a structure nearer to the monoclinic phase. It ended 0.14 Å rms from the pure monoclinic phase, with 0 atoms over 0.7 Å from its sites, and 21% of the way to the tetragonal phase. That end lies at +20.9 meV per formula unit from the polar phase."}, "best-oriented polar": {"search": "PET-MAD relaxed 18 starts, of which 18 kept this phase, and r²SCAN+rVV10 refined 2.", "r²SCAN+rVV10": {"a_b_c_A": [5.258, 5.041, 5.083], "angles_deg": [89.7, 90.0, 90.0], "volume_per_cation_site_A3": 33.68, "by_element": {"Nd": {"coordination": 6.5, "bond_A": 2.344, "bader_charge_e": 2.2}, "Hf": {"coordination": 6.6, "bond_A": 2.129, "bader_charge_e": 2.73}, "O": {"coordination": 3.3, "bond_A": 2.134, "bader_charge_e": -1.37}}, "mean_stress_in_the_plane_GPa": 0.0}, "r²SCAN": {"a_b_c_A": [5.275, 5.054, 5.099], "angles_deg": [89.7, 90.0, 90.0]}, "PBEsol": {"a_b_c_A": [5.254, 5.041, 5.081], "angles_deg": [89.7, 90.0, 90.0]}, "LDA": {"a_b_c_A": [5.206, 5.0, 5.036], "angles_deg": [89.7, 90.0, 90.0]}, "gap_eV": {"r²SCAN+rVV10": 3.86, "r²SCAN": 3.92, "PBEsol": 3.41, "LDA": 3.37, "HSE06": 4.94}, "last_filled_and_first_empty_levels'_shifts_from_the_polar_phase_eV": {"HSE06": [0.0, 0.0]}}}, "r²SCAN+rVV10_structure_of_the_polar_phase": {"cell_A": [[10.516, 0.0, 0.0], [0.0, 10.081, 0.0], [0.006, 0.048, 10.166]], "fractional_positions": {"Nd": "0.0084 0.0015 0.0047; 0.2429 0.4987 0.2509", "Hf": "0.0156 0.0093 0.4993; 0.9796 0.2467 0.2537; 0.9802 0.2429 0.7514; 0.0136 0.5110 0.0003; 0.0160 0.5101 0.5030; 0.9861 0.7404 0.2511; 0.9821 0.7375 0.7463; 0.2354 0.0151 0.2561; 0.2325 0.0049 0.7452; 0.2611 0.2319 0.9813; 0.2643 0.2391 0.5056; 0.2331 0.5096 0.7507; 0.2675 0.7427 0.9980; 0.2662 0.7444 0.5010; 0.5163 0.0084 0.0019; 0.5178 0.0067 0.5033; 0.5018 0.2359 0.2586; 0.4849 0.2415 0.7519; 0.5142 0.5112 0.9951; 0.5134 0.5130 0.4962; 0.4848 0.7475 0.2487; 0.4832 0.7417 0.7490; 0.7397 0.0084 0.2500; 0.7332 0.0082 0.7512; 0.7637 0.2459 0.0010; 0.7672 0.2426 0.5031; 0.7319 0.5142 0.2503; 0.7308 0.5089 0.7465; 0.7662 0.7373 0.9949; 0.7663 0.7432 0.4997", "O": "0.1459 0.1617 0.1322; 0.1163 0.1507 0.3769; 0.1306 0.1438 0.6235; 0.1235 0.1521 0.8657; 0.0532 0.4126 0.1806; 0.1758 0.4063 0.4518; 0.0626 0.4143 0.6913; 0.1894 0.4149 0.9488; 0.1265 0.6597 0.1196; 0.1164 0.6470 0.3783; 0.1341 0.6444 0.6245; 0.1163 0.6405 0.8713; 0.0721 0.9155 0.2097; 0.1897 0.9192 0.4406; 0.0649 0.9086 0.6800; 0.1929 0.9050 0.9186; 0.3860 0.1395 0.1254; 0.3725 0.1107 0.3757; 0.3854 0.1077 0.6246; 0.3686 0.0984 0.8724; 0.4156 0.3544 0.4060; 0.3138 0.3366 0.6853; 0.4282 0.3424 0.9288; 0.3906 0.6186 0.1187; 0.3738 0.6205 0.3798; 0.3810 0.6032 0.6257; 0.3665 0.6068 0.8727; 0.3226 0.8558 0.1717; 0.4333 0.8479 0.4268; 0.3199 0.8398 0.6771; 0.4398 0.8396 0.9279; 0.6365 0.1442 0.1280; 0.6217 0.1430 0.3807; 0.6345 0.1453 0.6286; 0.6115 0.1448 0.8790; 0.5452 0.4112 0.1753; 0.6728 0.4052 0.4238; 0.5632 0.4081 0.6733; 0.6779 0.4097 0.9256; 0.6338 0.6444 0.1241; 0.6169 0.6473 0.3736; 0.6302 0.6443 0.6217; 0.6175 0.6457 0.8716; 0.5695 0.9156 0.1819; 0.6843 0.9096 0.4284; 0.5668 0.9097 0.6793; 0.6838 0.9127 0.9322; 0.8763 0.1204 0.1353; 0.8667 0.1060 0.3800; 0.8837 0.1058 0.6258; 0.8554 0.1165 0.8704; 0.8055 0.3470 0.1810; 0.9277 0.3441 0.4314; 0.8150 0.3424 0.6781; 0.9344 0.3386 0.9339; 0.8801 0.6081 0.1232; 0.8646 0.6066 0.3726; 0.8800 0.6050 0.6228; 0.8637 0.5942 0.8719; 0.8255 0.8485 0.1690; 0.9334 0.8388 0.4329; 0.8138 0.8401 0.6778; 0.9266 0.8218 0.9175"}}, "notes_on_the_results": {"doubts": ["The cell that is listed as tetragonal is so only on average. It has distorted with the cell's own period, and only 30% of the Hf and Zr that could have eight bonds keep them. An undistorted tetragonal phase would lie higher."]}, "run_times": ["one phase's search with PET-MAD, and its r²SCAN+rVV10 relaxations in our DFT code, 5 runs (95 atoms): 662 to 1,686 s each on 4 vCPUs (AMD EPYC).", "one phase's search with PET-MAD, and its r²SCAN+rVV10 relaxations in our DFT code, 5 runs (95 atoms): 672 to 2,782 s each on 8 vCPUs (AMD EPYC, Intel Xeon).", "tighter r²SCAN+rVV10 relaxations of the phases in our DFT code, 6 runs (95 atoms): 63 to 137 s each on 8 vCPUs (AMD EPYC 9755, Intel Xeon).", "one phase's r²SCAN+rVV10 relaxations in our DFT code as a clamped film, with starts and steps from PET-MAD, 6 runs (95 atoms): 193 to 1,147 s each on 8 vCPUs (AMD EPYC 9755, Intel Xeon).", "r²SCAN+rVV10 single points in our DFT code, with a search for lower electronic states and Bader charges (95 atoms): 2,481 s on 8 vCPUs (AMD EPYC 9755).", "the phases, bands and saddle relaxed again in r²SCAN, in our DFT code, with steps from PET-MAD (95 atoms): 2,864 s on 8 vCPUs (AMD EPYC 9755).", "tighter r²SCAN relaxations of the phases in our DFT code (95 atoms): 390 s on 8 vCPUs (AMD EPYC 9755).", "r²SCAN single points in our DFT code, with a search for lower electronic states (95 atoms): 1,255 s on 8 vCPUs (AMD EPYC 9755).", "the phases, bands and saddle relaxed again in PBEsol, in our DFT code, with steps from PET-MAD (95 atoms): 3,197 s on 8 vCPUs (AMD EPYC 9755).", "tighter PBEsol relaxations of the phases in our DFT code (95 atoms): 235 s on 8 vCPUs (AMD EPYC 9755).", "PBEsol single points in our DFT code, with a search for lower electronic states (95 atoms): 1,182 s on 8 vCPUs (AMD EPYC 9755).", "the phases, bands and saddle relaxed again in LDA, in our DFT code, with steps from PET-MAD (95 atoms): 2,914 s on 8 vCPUs (AMD EPYC 9755).", "tighter LDA relaxations of the phases in our DFT code (95 atoms): 352 s on 8 vCPUs (AMD EPYC 9755).", "LDA single points in our DFT code, with a search for lower electronic states (95 atoms): 980 s on 8 vCPUs (AMD EPYC 9755).", "HSE06 single points in our DFT code, with a search for lower electronic states (95 atoms): 83 s on one H100."]}